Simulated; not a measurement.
{"formula": "PuSe", "space_group": "R-3m", "property": "electric field gradients and quadrupole couplings", "method": {"name": "r²SCAN", "program": "dft", "known_error": "In our tests on 74 crystals, none a known magnet or with a U, 83 quadrupole couplings lay typically 10% from the measured ones, but small ones can be far off, and in four salts with nearly degenerate d orbitals Fe's Mössbauer splittings were mostly 1.6 to 3 times too large."}, "notes": ["The gradients are for atoms at rest. Vzz is the tensor's principal value of largest size.", "Spin–orbit coupling is left out, which can move the gradients at and beside Pu. In our tests it moved some heavy elements' by next to nothing, and Bi's in Bi₂Se₃ by over half.", "The gradients are those of the magnetic state, whose order, uneven filling of the orbitals or slight distortion can give a site a gradient or an asymmetry that the structure's symmetry forbids. Where it makes a site's atoms differ, the largest is given.", "The remaining notes are on the crystal's structure and ground state.", "A partly filled 5f shell has several states in r²SCAN, and a calculation can end in one that is up to 0.1 eV per atom above the lowest, with another gap and another ranking of the magnetic orders. In our tests, r²SCAN's volumes for metals with moments on plutonium ran from 6% too small to 10% too large. An order of the 5f electrons can distort a crystal far more here than it really does: in our tests it strained a cubic one by 3.5%.", "The ground state's moments on plutonium are the spins alone, without the orbital moments that spin–orbit coupling brings. The real moments on plutonium, and their order, may be quite different, and in many such metals they vanish.", "DFT can miss strong correlation in the 5f bands of plutonium, so the real states at the Fermi level may be quite different.", "r²SCAN can give a metal moments that are too large, or that the real one lacks, and can choose the wrong order."], "caution": "The crystal's structure or ground state is in some doubt; see the notes after the results.", "values": {"sites": {"Pu": {"Vzz_1e21_V_per_m2": null}, "Se": {"Vzz_1e21_V_per_m2": 0.17, "asymmetry": 0.0, "Vzz_axis": "along c"}}}, "structure": {"cell": {"a": 4.072, "c": 10.668}, "sites": [["Pu", "3a", 0, 0, 0], ["Se", "3b", 0, 0, 0.5]], "relaxed_in": "r²SCAN", "starting_structure": "a measured one from the Crystallography Open Database"}, "ground_state": {"method": "r²SCAN", "program": "dft", "energy_above_hull_meV_per_atom": 0, "magnetic_order": "antiferromagnetic"}, "notes_on_the_results": {"notes": ["In 10²¹ V/m², Vzz comes out as −14.7 (asymmetry 0.00) at Pu. That isn't given as a value, since the f shell may be partly filled, and this calculation can't be relied on for which of its orbitals are filled.", "By Löwdin's projections, Se's p orbital along the axis of Vzz holds 1.45 electrons, and the two across it 1.45 each on average. These counts move charge from anions to cations, so they compare only between sites with like neighbours, and to about 0.03 electron. In our tests an imbalance of under 0.2 electron followed the gradient poorly.", "The remaining notes are on the crystal's structure and ground state.", "Its volume ends 6% larger than in the measured structure from which it began, which is beyond the usual error.", "The crystal's relaxation began in space group Fm-3m with 2 atoms in the primitive cell, and didn't keep that symmetry."]}, "run_times": {"this_property": ["r²SCAN single point with electric field gradients, 2 runs (4 atoms, spin-polarised): 39 s (4,000 k-points) and 94 s (10,976 k-points) on 16 vCPUs (AMD EPYC).", "r²SCAN single point (4 atoms, 2,048 k-points, spin-polarised): 24 s on 16 vCPUs (AMD EPYC).", "Together these used 42 vCPU-minutes."]}}